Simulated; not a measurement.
{"series": "Exchange of hydroxide, oxide or water for C₄H₆O₆, to give Mo(VI) with 1 × L-tartrate, at a net charge of q", "what_changes": "the net charge q, by protons", "about": "These values are gathered from the members' own records, and the series may have further members that aren't given here. A pair of members is compared in the methods that have both. The methods disagree on it if two put it in opposite orders, each by more than any stated margin, and it's otherwise too close to tell if one is within that margin. Signs are counted likewise. A percentage is null where the mean size is within the margin. Agreement between methods doesn't show that they're right.", "quantities": [{"quantity": "log₁₀ K of exchange, with 12 outer waters", "methods_and_checks": ["Single points in def2-TZVPD and SMD water, with any CCSD(T) in a local approximation (DLPNO) and near its basis limit, on B3LYP-D4's structures and vibrations of the lowest forms that a learned potential proposed, at 25 °C. Any CCSD(T) has ωB97M-V's outer waters. All methods share their arrangements, which scatter by about 6 kJ/mol a solute, so small differences between members may be chance. We found too few measured constants of this sort to check it. As a rough guide, this is the check of our binding constants. Against 553 binding constants that were measured, or follow from measured constants, ωB97M-V's values with 12 outer waters were 2.5 powers of ten off on average (50% of their mean size), with a mean error of +1.8.", "The local approximation can err more for a metal's oxo ions than for other species. On seven such reactions it was within 0.04 eV of canonical CCSD(T) for four, and off by 1.0, 2.2 and 2.3 powers of ten for the rest, the last being for HMnO₄'s pKa with no outer waters, which it puts at −2.0 against the canonical −4.3 (about 50% off)."], "members": [{"member": "q = 0", "note": "[MoO₂(OH)₂(H₂O)] + C₄H₆O₆ ⇌ [MoO₂(C₄H₅O₆)(OH)(H₂O)] + H₂O.", "ωB97M-V": 7.4, "PBE0-D3(BJ)": 6.3, "r²SCAN-D4": 6.5}, {"member": "q = −1", "note": "[MoO₃(OH)]⁻ + C₄H₆O₆ ⇌ [MoO₂(C₄H₄O₆)(OH)(H₂O)]⁻.", "ωB97M-V": 2.7, "PBE0-D3(BJ)": 0.2, "r²SCAN-D4": 1.1, "CCSD(T)": 2.6}, {"member": "q = −2", "note": "[MoO₄]²⁻ + C₄H₆O₆ ⇌ [MoO₂(C₄H₃O₆)(OH)(H₂O)]²⁻.", "ωB97M-V": 7.6, "PBE0-D3(BJ)": 3.9, "r²SCAN-D4": 6.0, "CCSD(T)": 7.8}]}, {"quantity": "log₁₀ K of exchange, with no outer waters", "methods_and_checks": ["Single points in def2-TZVPD and SMD water, with any CCSD(T) in a local approximation (DLPNO) and near its basis limit, on B3LYP-D4's structures and vibrations of the lowest forms that a learned potential proposed, at 25 °C. Each species' form was chosen by ωB97M-V, allowing for outer waters, and so needn't be its lowest without them, or in another method. We found too few measured constants of this sort to check it. As a rough guide, this is the check of our binding constants. Against 553 binding constants that were measured, or follow from measured constants, ωB97M-V's values with no outer waters were 9.3 powers of ten off on average (185% of their mean size), with a mean error of +9.3.", "The local approximation can err more for a metal's oxo ions than for other species. On seven such reactions it was within 0.04 eV of canonical CCSD(T) for four, and off by 1.0, 2.2 and 2.3 powers of ten for the rest, the last being for HMnO₄'s pKa with no outer waters, which it puts at −2.0 against the canonical −4.3 (about 50% off)."], "members": [{"member": "q = 0", "note": "[MoO₂(OH)₂(H₂O)] + C₄H₆O₆ ⇌ [MoO₂(C₄H₅O₆)(OH)(H₂O)] + H₂O.", "ωB97M-V": 2.3, "PBE0-D3(BJ)": 1.6, "r²SCAN-D4": 2.1, "LC-ωPBE-D3(BJ)": 2.7}, {"member": "q = −1", "note": "[MoO₃(OH)]⁻ + C₄H₆O₆ ⇌ [MoO₂(C₄H₄O₆)(OH)(H₂O)]⁻.", "ωB97M-V": 2.8, "PBE0-D3(BJ)": 1.9, "r²SCAN-D4": 4.2, "LC-ωPBE-D3(BJ)": 2.6, "CCSD(T)": 2.7}, {"member": "q = −2", "note": "[MoO₄]²⁻ + C₄H₆O₆ ⇌ [MoO₂(C₄H₃O₆)(OH)(H₂O)]²⁻.", "ωB97M-V": 10.2, "PBE0-D3(BJ)": 9.2, "r²SCAN-D4": 11.4, "LC-ωPBE-D3(BJ)": 10.3, "CCSD(T)": 10.5}]}, {"quantity": "the product's shortest bond from the centre to that ligand, in Å", "methods_and_checks": ["B3LYP-D4 in C-PCM water, with no outer waters. Each species' form was chosen by ωB97M-V, allowing for outer waters, and so needn't be its lowest without them, or in another method."], "members": [{"member": "q = 0", "note": "In [MoO₂(C₄H₅O₆)(OH)(H₂O)].", "B3LYP-D4": 2.035}, {"member": "q = −1", "note": "In [MoO₂(C₄H₄O₆)(OH)(H₂O)]⁻.", "B3LYP-D4": 1.955}, {"member": "q = −2", "note": "In [MoO₂(C₄H₃O₆)(OH)(H₂O)]²⁻.", "B3LYP-D4": 1.939}]}]}